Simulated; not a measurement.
{"formula": "BaAg2In10", "space_group": "Fmmm", "property": "relaxed structure and formation energy", "method": {"name": "r²SCAN", "program": "dft", "known_error": "On alloys and other crystals with few anions or none in our tests, it missed measured formation enthalpies by 0.05 eV per atom and volumes by 1.5% on average. Its competing phases and elements may have used any of our builds. Put on one zero, their energies agreed within 0.13 meV per atom in nine of ten, but about one magnetic run in fifty ended in another state."}, "notes": ["A learned potential took the relaxation's first steps, and DFT finished it. No distortion of lower symmetry was looked for, except any that an order of spins or orbitals brings, so the crystal may be unstable against one.", "The hull is built from a list of measured and predicted phases of these elements, in the same method. Most of those were relaxed by a learned potential and then loosely by DFT, which in a few left the potential's cell as it was.", "In our tests the cohesive energies of 22 transition metals missed by 0.4 eV per atom on average, and a compound carries its elements' errors in proportion.", "The states at the Fermi level are averaged over about 0.1 eV.", "A label such as In1 counts that element's sites, in the structure's order.", "The formation energy is relative to bcc Ba, fcc Ag and tetragonal In.", "Our list of phases has no other structure of this formula, so none was compared."], "structure": {"cell": {"a": 5.848, "b": 13.707, "c": 16.967}, "sites": [["Ba", "4a", 0, 0, 0], ["Ag", "8d", 0.25, 0, 0.25], ["In", "8e", 0.25, 0.25, 0], ["In", "16m", 0, 0.1106, 0.3769], ["In", "16m", 0, 0.1706, 0.1847]], "relaxed_in": "r²SCAN", "before_relaxation": {"source": "a calculated one from the Alexandria database", "space_group": "Fmmm", "cell": {"a": 6.027, "b": 14.004, "c": 16.468}, "sites": [["Ba", "4a", 0, 0, 0], ["Ag", "8d", 0.25, 0, 0.25], ["In", "8e", 0.25, 0.25, 0], ["In", "16m", 0, 0.1082, 0.3821], ["In", "16m", 0, 0.1706, 0.1827]]}}, "values": {"formation_energy_eV_per_atom": -0.177, "energy_above_hull_meV_per_atom": 55, "cohesive_energy_eV_per_atom": 2.62, "band_gap_eV": 0.0, "states_at_fermi_level_per_eV_per_atom": 0.38, "unenhanced_sommerfeld_coefficient_mJ_per_K2_per_mol_of_atoms": 0.9, "density_g_per_cm3": 7.33, "volume_Å3_per_atom": 26.15, "magnetic_order": "none", "dimensions_of_bonding": 3, "is_polar": false, "nearest_neighbours_Å": {"Ag–Ag": 2.92, "In–In": 2.92, "Ag–In": 2.97, "Ba–In": 3.73}, "neighbours": {"Ba": "16 In (4 at 3.73, 8 at 3.90 and 4 at 3.91 Å)", "Ag": "2 Ag at 2.92 Å and 8 In (4 at 2.97 and 4 at 3.01 Å)", "In1": "10 In (2 at 2.92, 4 at 3.19 and 4 at 3.63 Å) and 2 Ba at 3.73 Å [distorted icosahedron]", "In2": "2 Ag at 3.01 Å, 7 In at 3.03 to 3.36 Å and 2 Ba at 3.90 Å", "In3": "2 Ag at 2.97 Å, 11 In at 3.11 to 3.67 Å and 1 Ba at 3.91 Å"}, "lowest_mixture_of_other_formulas": [{"formula": "BaAgIn6", "space_group": "P4/mmm", "share_of_atoms": 0.615, "formation_energy_eV_per_atom": -0.352, "structure_is_from": "Alexandria"}, {"formula": "AgIn2", "space_group": "Fm-3m", "share_of_atoms": 0.231, "formation_energy_eV_per_atom": -0.066, "structure_is_by_analogy": true}, {"formula": "In", "share_of_atoms": 0.154}], "energy_above_that_mixture_meV_per_atom": 55}, "notes_on_the_results": {"notes": ["The AgIn₂ in the mixture lies 19 meV per atom below a measured form, which is in space group I4/mcm (COD 1509415).", "The relaxed crystal is itself among the listed phases, one from Alexandria.", "No moments survive from a start with parallel spins."]}, "run_times": {"relaxation_and_ground_state": ["The learned potential PET-MAD, first guess at the structure, which DFT may not use (13 atoms): 11 s on 4 vCPUs (AMD EPYC).", "r²SCAN single point, 2 runs (13 atoms): 13 s (32 k-points, spin-polarised) and 21 s (108 k-points, light settings) on 4 vCPUs.", "r²SCAN single point, 2 runs (13 atoms): 17 s (324 k-points) and 19 s (108 k-points, spin-polarised, light settings) on 16 vCPUs (Intel Xeon).", "r²SCAN relaxation, 2 runs (13 atoms): 30 s (160 k-points, 8 steps) and 32 s (324 k-points, 4 steps) on 16 vCPUs (Intel Xeon).", "r²SCAN single point with band energies (13 atoms, 160 k-points, bands at 121 k-points): 13 s on 16 vCPUs (AMD EPYC).", "Together these used 33 vCPU-minutes."]}}